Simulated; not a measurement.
{"formula": "NbPd2Se3", "space_group": "P2_1/m", "property": "optical response and colour of a metal", "method": {"name": "r²SCAN+rVV10", "program": "dft", "known_error": "In our tests on 21 metals, its reflectance near 633 nm missed the measured one by 4 percentage points in the median, but by 19 to 28 in copper, TiN and AuAl₂, and in an earlier test by 38 in VN."}, "notes": ["The spectrum is that of independent particles, without local fields or spin–orbit coupling. The free electrons' damping isn't calculated, but taken as 0.1 eV. The transitions between bands are smeared by 0.1 eV, and their lifetimes, which would smooth peaks and dips, are left out.", "A reflectance is a flat surface's at normal incidence, and the colour is that of its mirror reflection in daylight. They and ε are means over polarisations. The film is free-standing and has that mean ε, and the sunlight is AM1.5G. The sphere is far smaller than the wavelength, and a value for a range is a mean over photon energy.", "Local fields would change ε most for light polarised perpendicular to its layers.", "The lowest plasmon is taken as the first energy at which ε₁ rises through zero with an ε₂ under 2, or under 5 if that zero is sharp. The strongest peak of energy loss can lie far higher. Over 8 eV ε₁ often grazes zero, so the plasmon can be many eV wide, and another zero could have counted. Its energy hasn't been tested against measurement."], "values": {"unscreened_plasma_energy_of_free_electrons_eV": 2.23, "least_unscreened_plasma_energy_over_polarisations_eV": 1.09, "polarisation_of_plasmon_and_onset": "in the direction in which the crystal conducts best", "lowest_plasmon_eV": 18.83, "interband_onset_eV": null, "reflectance_percent": {"450 nm": 40, "550 nm": 41, "633 nm": 38, "650 nm": 38}, "permittivity_at_633_nm": {"ε1": 8.7, "ε2": 11}, "interband_ε2": {"0.5 eV": 25, "0.75 eV": 13, "1 eV": 8.8, "1.25 eV": 9.7, "1.5 eV": 11, "2 eV": 11, "3 eV": 13, "5 eV": 6.8}, "colour_CIELAB": {"L*": 70, "a*": -2, "b*": 0, "C*": 3}, "sunlight_absorbed_by_an_opaque_piece_percent": 59, "daylight_through_a_10_nm_film_percent": 33, "width_of_hyperbolic_range_eV": 0.05, "absorption_of_a_small_sphere_in_water_um2_per_um3": {"400 to 700 nm": 11, "700 to 1350 nm": 5.8}, "mean_interband_ε2_from_800_to_2500_nm": 12}, "structure": {"cell": {"a": 7.135, "b": 3.602, "c": 9.903, "beta": 99.15}, "sites": [["Pd", "2e", 0.0814, 0.25, 0.4241], ["Pd", "2e", 0.6131, 0.25, 0.0866], ["Nb", "2e", 0.2118, 0.25, 0.7057], ["Se", "2e", 0.5582, 0.25, 0.8136], ["Se", "2e", 0.69, 0.25, 0.4705], ["Se", "2e", 0.9689, 0.25, 0.167]], "relaxed_in": "r²SCAN+rVV10", "starting_structure": "a calculated one from the Alexandria database"}, "ground_state": {"method": "r²SCAN+rVV10", "program": "dft", "energy_above_hull_meV_per_atom": 94, "magnetic_order": "none"}, "notes_on_the_results": {"notes": ["The free electrons' plasma energy is 2.23 eV (3.1 along b, 2.1 at 48° from a and 1.1 at 39° from c). The plasmon is given for light polarised in the direction in which the crystal conducts best. That polarisation's ε₁ first rises through zero at 1.13 eV, but with an ε₂ of 11 that is too damped to count as a plasmon. The lowest zero that is sharp, or has little loss, is the plasmon at 18.83 eV.", "Up to 8 eV, the mean ε₂ of the transitions between bands has a local peak of 14 at 2.4 eV. For light polarised in the direction in which the crystal conducts best, the ε₂ of the transitions between bands is already over 1 at 0.3 eV, the lowest energy that is looked at, so no onset is given. A clear window, in which it stays under 1 just above the plasmon, is looked for only where the plasmon lies under 5 eV.", "At 633 nm, by axis, ε is 5.7 + 13i along b, 8.9 + 7.4i at 10° from a and 11 + 12i nearly perpendicular to the ab plane. Depending on the polarisation, the reflectance runs from 30 to 42%, a contrast of 12 points.", "The absorption of a small sphere of it in water has no strong, clear peak between 0.5 and 5 eV, but rises to 52 μm² per μm³ by 5 eV. The sphere's plasmon needs ε₁ near −3.5 and a small ε₂.", "From 0.71 eV to 0.76 eV the crystal is hyperbolic: ε₁ is negative for one polarisation and positive for another, and in both larger in size than ε₂. The loss matters least at 0.73 eV, where ε is −20 + 18i along b and 6.7 + 6.2i at 33° from c. Its lower end is set by the positive ε₁, and just beyond it ε is 6.4 + 6.6i at 34° from c. Its upper end is set by the negative ε₁, and just beyond it ε is −16 + 17i along b."]}, "run_times": {"this_property": ["r²SCAN+rVV10 single point with independent-particle optics (12 atoms, 240 k-points, 120-point k-mesh for the optics, 200 bands, k·p interpolation between the k-points): 88 s on 16 vCPUs (Intel Xeon)."]}}